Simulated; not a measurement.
{"formula": "NiCl3", "space_group": "P312", "property": "a calculation that gave no result", "of": {"calculation": "magnetocrystalline anisotropy", "settings": {"functional": "r2SCAN", "self-consistent": false}}, "method": {"name": "magnetocrystalline anisotropy, for the crystal as relaxed in r²SCAN+U+rVV10 (U = 2.4 eV on Ni)", "program": "dft"}, "notes": ["The remaining notes are on the crystal's structure and ground state.", "In our tests on five chlorides and bromides, the gap in r²SCAN with a U was up to 1.5 eV too narrow.", "r²SCAN+U+rVV10 can choose the wrong magnetic order, or give one to a crystal that really has none."], "caution": "The crystal's structure or ground state is in some doubt; see the notes after the results.", "structure": {"cell": {"a": 5.877, "c": 16.87}, "sites": [["Ni", "1a", 0, 0, 0], ["Ni", "1c", "1/3", "2/3", 0], ["Ni", "2g", 0, 0, 0.3288], ["Ni", "2i", "2/3", "1/3", 0.3288], ["Cl", "6l", 0.0307, 0.3532, 0.0769], ["Cl", "6l", 0.3531, 0.0287, 0.4053], ["Cl", "6l", 0.3533, 0.0318, 0.7483]], "relaxed_in": "r²SCAN+U+rVV10 (U = 2.4 eV on Ni)", "starting_structure": "a guess, made by putting other elements into another crystal's structure, and relaxing or resizing it with learned potentials"}, "ground_state": {"method": "r²SCAN+U+rVV10", "program": "dft", "energy_above_hull_meV_per_atom": 140, "magnetic_order": "ferrimagnetic", "kind_of_order_is_decided_in_this_method": false}, "notes_on_the_results": {"notes": ["The anisotropy is not settled, since the spins' response to spin–orbit coupling comes out unstable. An unstable response may be the method's fault, or the calculated collinear order may be no minimum.", "The remaining notes are on the crystal's structure and ground state.", "The magnetic order is undecided, since the lowest states are too close to rank with confidence.", "The gap depends on the order: in r²SCAN+U+rVV10 and on the same k-points, another state, with opposed spins and no net moment, has a gap that is 0.06 eV wider."]}, "run_times": {"this_calculation": ["r²SCAN single point with force-theorem magnetic anisotropy, stopped by an error, 3 runs (24 atoms, 48 k-points, spin-polarised): 76 s to 3.9 min each on 16 vCPUs, summing to 8.4 min."]}}